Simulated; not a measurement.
{"material": "amorphous La₀.₇Ta₀.₃O₁.₈ on InP", "family": "amorphous insulators on silicon, germanium and other cubic channels", "design": {"channel": "InP", "host": "La", "guest": "Ta", "share": 0.3, "nitrogen": 0}, "what": "one periodic stack of amorphous La₀.₇Ta₀.₃O₁.₈ and InP(001), with two interfaces", "formula": "In48La32Ta14O95P40", "method": "A stack is periodic, with two abrupt interfaces on InP(001), and has no native oxide, interlayer, hydrogen or fixed charge. Both of the channel's faces end in In. The insulator has just enough extra anions to take the electrons of the faces' cut bonds. The insulator was melted and quenched between the faces by the learned potential PET-MAD, with every mass set to 25 u, under restraints that keep the channel whole, its back bonds free of anions, the anions apart and the film unpolarised. Then r²SCAN relaxed it for up to about eight steps at one k-point, with the channel's inner planes held, and lined up the two sides by the potentials at their atoms. The insulator's edges are medians over 6 cells of the glass alone, which PET-MAD quenched and r²SCAN relaxed. They are from PBE0 with 1/ε∞ of exact exchange, in one snapshot of PET-MAD's zero-point and 300 K vibrations. The channel's edges are HSE06's at r²SCAN's lattice, with the valence edge raised as spin–orbit coupling raises r²SCAN's. The code is our DFT code, but for the channel's lattice and spin–orbit shift and the glass's ε∞, which are VASP's.", "check_against_measurements": {"summary": "This method failed its check, against internal photoemission from one group on 12 channels and photoemission from seven groups on silicon. Between channels, a change in the insulator's conduction edge over the channel's valence edge was 0.68 eV off (root mean square), where 0.5 was allowed and predicting no change gives 0.70. A change of insulator was 0.69 eV off for electrons, against 0.64, and 0.87 for holes, against 0.92. Without silica, both were about twice as far off as predicting no change. Against internal photoemission, the conduction edges of insulators other than silica lay 0.5 eV too low on silicon, on average, and 0.5 eV too high on germanium. Barriers for holes were 0.7 eV too high on average, and Al₂O₃'s and HfO₂'s on silicon 0.9 to 2.3 eV too high. Nine of the alloy channels weren't compared, SiGe among them. The channel's gap, which the barrier for electrons subtracts, is unchecked, as are the density, the permittivity and the bonds.", "properties": {}}, "caveats": ["The potential feels no long-range field, and it sets where the ions near the interface end up, and so the interface's dipole. Melting eight pairs again in r²SCAN moved their mean barriers by up to 0.7 eV, and the standard errors leave that out.", "A stack has a gap if r²SCAN gives it over 0.3 eV at its one k-point. The others are averaged in, and the mean is unsound if they are the majority.", "By our own rule, a cell is partly crystallised if its cations' strongest Bragg peak is over half a perfect crystal's. Glassy ones have 0.15 to 0.4 of it, and some lie between.", "The hybrid's gaps of these glasses can miss those of real films by about 2 eV either way. Silica's is 9.9 eV against a measured 8.9 (Afanas'ev and Stesmans, 2000)."], "this_stack": {"electron_barrier_ev": 2.694, "hole_barrier_ev": 1.647, "r2scan_gap_at_one_k_point_ev": 1.846}, "mean_of_all_stacks": {"electron_barrier_ev": 2.581, "hole_barrier_ev": 1.76, "percent_with_a_gap": 100.0}, "partly_crystallised": false, "strongest_bragg_peak_of_the_cations": 0.235, "mean_atom_of_the_channel_faces": {"bonds_to_insulator_anions": 2.25, "bonds_to_insulator_cations": 0.125, "bonds_along_the_face": 0.0, "share_with_under_four_bonds": 0.0}, "largest_force_left_ev_angstrom": 0.154, "quench_ps": 13.8, "structure_from_learned_potential": {"lattice_angstrom": [[11.81, 0.0, 0.0], [0.0, 11.81, 0.0], [0.0, 0.0, 33.347]], "sites_fractional": [["In", 0.0173, 0.9829, 0.442], ["In", 0.2085, 0.2293, 0.4556], ["In", 0.0216, 0.5225, 0.4358], ["In", 0.2417, 0.7378, 0.4408], ["In", 0.5188, 0.0226, 0.4465], ["In", 0.7676, 0.2291, 0.4513], ["In", 0.5125, 0.4929, 0.4336], ["In", 0.7182, 0.7125, 0.4425], ["P", 0.1269, 0.3657, 0.4001], ["P", 0.3705, 0.1318, 0.4041], ["P", 0.1334, 0.8675, 0.394], ["P", 0.3766, 0.6216, 0.3982], ["P", 0.6455, 0.3602, 0.3998], ["P", 0.8819, 0.1119, 0.4019], ["P", 0.6191, 0.8724, 0.4019], ["P", 0.8709, 0.6291, 0.3975], ["In", 0.9974, 0.2464, 0.3548], ["In", 0.2585, 0.0066, 0.3549], ["In", 0.9984, 0.7516, 0.3523], ["In", 0.2483, 0.4948, 0.354], ["In", 0.4989, 0.2467, 0.3563], ["In", 0.7479, 0.9961, 0.3556], ["In", 0.4985, 0.7522, 0.3538], ["In", 0.7502, 0.497, 0.3535], ["P", 0.125, 0.125, 0.3099], ["P", 0.375, 0.375, 0.3099], ["P", 0.125, 0.625, 0.3099], ["P", 0.375, 0.875, 0.3099], ["P", 0.625, 0.125, 0.3099], ["P", 0.875, 0.375, 0.3099], ["P", 0.625, 0.625, 0.3099], ["P", 0.875, 0.875, 0.3099], ["In", 0.0, 0.0, 0.2656], ["In", 0.25, 0.25, 0.2656], ["In", 0.0, 0.5, 0.2656], ["In", 0.25, 0.75, 0.2656], ["In", 0.5, 0.0, 0.2656], ["In", 0.75, 0.25, 0.2656], ["In", 0.5, 0.5, 0.2656], ["In", 0.75, 0.75, 0.2656], ["P", 0.125, 0.375, 0.2213], ["P", 0.375, 0.125, 0.2213], ["P", 0.125, 0.875, 0.2213], ["P", 0.375, 0.625, 0.2213], ["P", 0.625, 0.375, 0.2213], ["P", 0.875, 0.125, 0.2213], ["P", 0.625, 0.875, 0.2213], ["P", 0.875, 0.625, 0.2213], ["In", 0.0, 0.25, 0.1771], ["In", 0.25, 0.0, 0.1771], ["In", 0.0, 0.75, 0.1771], ["In", 0.25, 0.5, 0.1771], ["In", 0.5, 0.25, 0.1771], ["In", 0.75, 0.0, 0.1771], ["In", 0.5, 0.75, 0.1771], ["In", 0.75, 0.5, 0.1771], ["P", 0.125, 0.125, 0.1328], ["P", 0.375, 0.375, 0.1328], ["P", 0.125, 0.625, 0.1328], ["P", 0.375, 0.875, 0.1328], ["P", 0.625, 0.125, 0.1328], ["P", 0.875, 0.375, 0.1328], ["P", 0.625, 0.625, 0.1328], ["P", 0.875, 0.875, 0.1328], ["In", 0.9997, 0.9978, 0.0893], ["In", 0.2529, 0.2531, 0.0882], ["In", 0.0044, 0.496, 0.0877], ["In", 0.2475, 0.7515, 0.0897], ["In", 0.5017, 0.0023, 0.0867], ["In", 0.747, 0.2534, 0.0896], ["In", 0.5027, 0.4959, 0.0874], ["In", 0.7498, 0.7523, 0.0875], ["P", 0.1344, 0.376, 0.0394], ["P", 0.3855, 0.1404, 0.0423], ["P", 0.123, 0.8728, 0.0437], ["P", 0.3744, 0.6308, 0.0458], ["P", 0.6182, 0.3608, 0.0424], ["P", 0.8747, 0.1267, 0.0464], ["P", 0.6289, 0.8785, 0.0386], ["P", 0.8806, 0.6267, 0.0442], ["In", 0.0238, 0.2168, 0.0031], ["In", 0.2551, 0.008, 0.0072], ["In", 0.0099, 0.741, 0.9977], ["In", 0.2505, 0.5236, 0.997], ["In", 0.4992, 0.2394, 0.9832], ["In", 0.7407, 0.023, 0.9973], ["In", 0.4817, 0.766, 0.9988], ["In", 0.7416, 0.5034, 0.0072], ["Ta", 0.0841, 0.7978, 0.8498], ["Ta", 0.7704, 0.1806, 0.8357], ["O", 0.1726, 0.209, 0.7824], ["O", 0.7921, 0.6471, 0.8373], ["La", 0.8095, 0.7629, 0.897], ["Ta", 0.259, 0.199, 0.6129], ["O", 0.8427, 0.0449, 0.5131], ["O", 0.8941, 0.0357, 0.6062], ["O", 0.4745, 0.4092, 0.5635], ["La", 0.1169, 0.5707, 0.7453], ["O", 0.1305, 0.6289, 0.9676], ["O", 0.6234, 0.1498, 0.4735], ["O", 0.003, 0.7033, 0.7092], ["O", 0.9225, 0.3585, 0.5742], ["O", 0.7133, 0.3007, 0.8015], ["O", 0.6334, 0.5117, 0.776], ["Ta", 0.3121, 0.3038, 0.7808], ["La", 0.265, 0.0051, 0.5208], ["O", 0.1326, 0.1407, 0.8755], ["O", 0.2564, 0.7813, 0.6541], ["O", 0.0657, 0.5177, 0.5502], ["O", 0.7874, 0.7227, 0.6203], ["O", 0.4204, 0.623, 0.6462], ["La", 0.2407, 0.5156, 0.8505], ["La", 0.0397, 0.2717, 0.8333], ["O", 0.7242, 0.8104, 0.4942], ["La", 0.1337, 0.9324, 0.636], ["Ta", 0.5168, 0.5305, 0.9447], ["O", 0.6309, 0.6327, 0.5593], ["O", 0.8212, 0.8734, 0.7504], ["O", 0.6364, 0.8435, 0.9003], ["O", 0.2119, 0.502, 0.6823], ["O", 0.6867, 0.4288, 0.5348], ["Ta", 0.8221, 0.8949, 0.6136], ["Ta", 0.9797, 0.3977, 0.5201], ["O", 0.9954, 0.2937, 0.9487], ["O", 0.8433, 0.0615, 0.9499], ["O", 0.3637, 0.894, 0.9778], ["O", 0.5579, 0.7282, 0.8069], ["O", 0.1595, 0.9384, 0.7048], ["O", 0.2265, 0.7127, 0.8631], ["Ta", 0.8417, 0.8916, 0.5202], ["La", 0.0951, 0.4398, 0.6198], ["Ta", 0.9416, 0.5716, 0.8238], ["La", 0.6875, 0.4695, 0.8402], ["O", 0.4594, 0.9703, 0.5032], ["O", 0.1401, 0.2622, 0.6493], ["O", 0.3924, 0.8996, 0.8809], ["O", 0.1329, 0.0771, 0.4736], ["La", 0.5007, 0.2309, 0.5222], ["O", 0.9307, 0.5509, 0.6436], ["O", 0.4623, 0.4185, 0.4875], ["La", 0.7188, 0.7034, 0.7668], ["La", 0.2096, 0.2485, 0.925], ["O", 0.8723, 0.2787, 0.5003], ["O", 0.4697, 0.3138, 0.7919], ["Ta", 0.5402, 0.3105, 0.6168], ["O", 0.5692, 0.3777, 0.9476], ["O", 0.3506, 0.0067, 0.7624], ["O", 0.1378, 0.1028, 0.9719], ["O", 0.45, 0.7981, 0.5957], ["La", 0.7829, 0.0359, 0.7181], ["O", 0.2739, 0.454, 0.7746], ["O", 0.2463, 0.5778, 0.5942], ["O", 0.141, 0.614, 0.4689], ["O", 0.4027, 0.2054, 0.931], ["O", 0.1351, 0.9003, 0.8096], ["La", 0.3348, 0.8425, 0.7245], ["La", 0.4706, 0.2984, 0.8688], ["O", 0.7596, 0.6721, 0.6962], ["O", 0.7227, 0.9023, 0.5669], ["O", 0.9716, 0.0622, 0.7194], ["O", 0.7265, 0.9279, 0.6564], ["La", 0.0166, 0.8813, 0.7506], ["O", 0.9321, 0.8284, 0.5623], ["O", 0.4191, 0.6214, 0.5311], ["La", 0.4599, 0.0977, 0.7041], ["O", 0.0738, 0.4755, 0.8106], ["O", 0.8832, 0.1924, 0.8785], ["O", 0.3815, 0.3663, 0.6384], ["O", 0.2655, 0.6808, 0.7557], ["O", 0.284, 0.0973, 0.6586], ["O", 0.1154, 0.3482, 0.4972], ["O", 0.6362, 0.226, 0.5812], ["La", 0.4983, 0.7308, 0.8684], ["O", 0.1905, 0.0804, 0.5845], ["O", 0.414, 0.1971, 0.5926], ["O", 0.1403, 0.8985, 0.8929], ["La", 0.821, 0.1825, 0.5633], ["Ta", 0.5554, 0.5178, 0.5275], ["La", 0.5804, 0.7653, 0.6632], ["La", 0.1501, 0.1469, 0.7128], ["O", 0.3584, 0.4712, 0.9496], ["O", 0.6915, 0.0509, 0.8468], ["O", 0.9278, 0.8018, 0.9491], ["O", 0.4347, 0.5243, 0.8463], ["O", 0.4365, 0.6867, 0.9418], ["O", 0.2148, 0.3304, 0.5796], ["O", 0.8944, 0.1568, 0.8013], ["O", 0.6758, 0.2796, 0.8772], ["Ta", 0.8926, 0.6886, 0.6681], ["La", 0.99, 0.0253, 0.9086], ["O", 0.4772, 0.9169, 0.6833], ["O", 0.6329, 0.4371, 0.6266], ["O", 0.4478, 0.1192, 0.8522], ["O", 0.9622, 0.8537, 0.4834], ["O", 0.8919, 0.4454, 0.8579], ["Ta", 0.366, 0.4914, 0.6709], ["La", 0.7805, 0.263, 0.936], ["O", 0.3212, 0.2009, 0.5029], ["O", 0.5251, 0.7166, 0.7248], ["O", 0.2862, 0.3096, 0.8413], ["O", 0.5967, 0.5973, 0.9876], ["La", 0.2801, 0.4606, 0.5338], ["La", 0.2661, 0.7949, 0.9283], ["La", 0.0861, 0.7212, 0.5275], ["O", 0.9187, 0.5099, 0.4879], ["O", 0.5616, 0.2436, 0.666], ["La", 0.2927, 0.0214, 0.8311], ["O", 0.605, 0.5697, 0.9003], ["O", 0.0047, 0.651, 0.8752], ["O", 0.1336, 0.4074, 0.894], ["O", 0.2087, 0.815, 0.5779], ["La", 0.5504, 0.0196, 0.8993], ["O", 0.0345, 0.7056, 0.801], ["O", 0.4584, 0.4653, 0.7139], ["La", 0.6136, 0.335, 0.7423], ["La", 0.5404, 0.7979, 0.5344], ["Ta", 0.3137, 0.7203, 0.6073], ["O", 0.8161, 0.4603, 0.9534], ["La", 0.4473, 0.5886, 0.7731], ["O", 0.3311, 0.2479, 0.7278], ["La", 0.7705, 0.5254, 0.5903], ["O", 0.9402, 0.8722, 0.8613], ["O", 0.9531, 0.8369, 0.6476], ["O", 0.6274, 0.1285, 0.9647], ["La", 0.9926, 0.4951, 0.9272], ["O", 0.2286, 0.8259, 0.494], ["O", 0.8839, 0.5543, 0.7725], ["O", 0.6032, 0.6042, 0.4734], ["O", 0.6326, 0.1406, 0.7363]]}, "structure_after_r2scan": {"lattice_angstrom": [[11.81, 0.0, 0.0], [0.0, 11.81, 0.0], [0.0, 0.0, 33.347]], "sites_fractional": [["In", 0.0131, 0.9786, 0.4412], ["In", 0.1943, 0.2337, 0.4561], ["In", 0.02, 0.5222, 0.4376], ["In", 0.2374, 0.7327, 0.4439], ["In", 0.5111, 0.0214, 0.4454], ["In", 0.7608, 0.2233, 0.4513], ["In", 0.5078, 0.489, 0.431], ["In", 0.7159, 0.7082, 0.4414], ["P", 0.1239, 0.3678, 0.3998], ["P", 0.3648, 0.1336, 0.4037], ["P", 0.1345, 0.8637, 0.3946], ["P", 0.3725, 0.6232, 0.3981], ["P", 0.6448, 0.3571, 0.3989], ["P", 0.8793, 0.1105, 0.4016], ["P", 0.6174, 0.8715, 0.4016], ["P", 0.8724, 0.6299, 0.3972], ["In", 0.9955, 0.2451, 0.3551], ["In", 0.2575, 0.0049, 0.3553], ["In", 0.9986, 0.7519, 0.3524], ["In", 0.2474, 0.4951, 0.3539], ["In", 0.497, 0.2444, 0.3564], ["In", 0.7462, 0.9948, 0.3556], ["In", 0.4974, 0.7519, 0.3538], ["In", 0.7506, 0.4965, 0.3539], ["P", 0.125, 0.125, 0.3099], ["P", 0.375, 0.375, 0.3099], ["P", 0.125, 0.625, 0.3099], ["P", 0.375, 0.875, 0.3099], ["P", 0.625, 0.125, 0.3099], ["P", 0.875, 0.375, 0.3099], ["P", 0.625, 0.625, 0.3099], ["P", 0.875, 0.875, 0.3099], ["In", 0.0, 0.0, 0.2656], ["In", 0.25, 0.25, 0.2656], ["In", 0.0, 0.5, 0.2656], ["In", 0.25, 0.75, 0.2656], ["In", 0.5, 0.0, 0.2656], ["In", 0.75, 0.25, 0.2656], ["In", 0.5, 0.5, 0.2656], ["In", 0.75, 0.75, 0.2656], ["P", 0.125, 0.375, 0.2213], ["P", 0.375, 0.125, 0.2213], ["P", 0.125, 0.875, 0.2213], ["P", 0.375, 0.625, 0.2213], ["P", 0.625, 0.375, 0.2213], ["P", 0.875, 0.125, 0.2213], ["P", 0.625, 0.875, 0.2213], ["P", 0.875, 0.625, 0.2213], ["In", 0.0, 0.25, 0.1771], ["In", 0.25, 0.0, 0.1771], ["In", 0.0, 0.75, 0.1771], ["In", 0.25, 0.5, 0.1771], ["In", 0.5, 0.25, 0.1771], ["In", 0.75, 0.0, 0.1771], ["In", 0.5, 0.75, 0.1771], ["In", 0.75, 0.5, 0.1771], ["P", 0.125, 0.125, 0.1328], ["P", 0.375, 0.375, 0.1328], ["P", 0.125, 0.625, 0.1328], ["P", 0.375, 0.875, 0.1328], ["P", 0.625, 0.125, 0.1328], ["P", 0.875, 0.375, 0.1328], ["P", 0.625, 0.625, 0.1328], ["P", 0.875, 0.875, 0.1328], ["In", 0.0011, 0.9975, 0.0899], ["In", 0.2478, 0.2573, 0.0872], ["In", 0.0044, 0.4945, 0.0867], ["In", 0.2447, 0.7543, 0.0892], ["In", 0.5019, 0.0014, 0.0865], ["In", 0.7436, 0.2581, 0.0907], ["In", 0.4994, 0.4998, 0.0872], ["In", 0.7472, 0.7548, 0.0871], ["P", 0.1243, 0.3711, 0.0376], ["P", 0.3862, 0.1425, 0.0442], ["P", 0.1248, 0.8791, 0.0425], ["P", 0.3721, 0.636, 0.0457], ["P", 0.6176, 0.3651, 0.0432], ["P", 0.8746, 0.1303, 0.0515], ["P", 0.6288, 0.8814, 0.0373], ["P", 0.8787, 0.6295, 0.045], ["In", 0.0055, 0.201, 0.997], ["In", 0.2584, 0.0162, 0.0051], ["In", 0.0027, 0.7487, 0.9985], ["In", 0.2425, 0.5249, 0.9995], ["In", 0.5013, 0.2414, 0.9854], ["In", 0.7469, 0.0344, 1.0], ["In", 0.4778, 0.7704, 0.9971], ["In", 0.7353, 0.5124, 0.0067], ["Ta", 0.0658, 0.7955, 0.8509], ["Ta", 0.746, 0.1946, 0.8393], ["O", 0.128, 0.2322, 0.7742], ["O", 0.7758, 0.6511, 0.8386], ["La", 0.798, 0.7609, 0.9011], ["Ta", 0.2383, 0.2084, 0.6096], ["O", 0.8324, 0.0444, 0.51], ["O", 0.8864, 0.0322, 0.6056], ["O", 0.4613, 0.4152, 0.56], ["La", 0.0987, 0.5814, 0.7455], ["O", 0.1236, 0.634, 0.9691], ["O", 0.6132, 0.1493, 0.4719], ["O", 0.9762, 0.7093, 0.7108], ["O", 0.9053, 0.3512, 0.574], ["O", 0.6544, 0.3, 0.8057], ["O", 0.6171, 0.5167, 0.7735], ["Ta", 0.2742, 0.3091, 0.7717], ["La", 0.2539, 0.008, 0.5203], ["O", 0.1217, 0.1413, 0.8739], ["O", 0.2418, 0.7948, 0.6529], ["O", 0.0154, 0.5291, 0.5509], ["O", 0.7729, 0.7213, 0.6182], ["O", 0.3897, 0.6217, 0.6416], ["La", 0.2395, 0.5112, 0.8477], ["La", 0.0189, 0.2803, 0.834], ["O", 0.7127, 0.8087, 0.4922], ["La", 0.1124, 0.9455, 0.6327], ["Ta", 0.5058, 0.5303, 0.9466], ["O", 0.622, 0.6341, 0.5561], ["O", 0.7994, 0.8785, 0.7515], ["O", 0.6248, 0.8498, 0.9045], ["O", 0.19, 0.5084, 0.6801], ["O", 0.6763, 0.4277, 0.5324], ["Ta", 0.8101, 0.8911, 0.6109], ["Ta", 0.9588, 0.3983, 0.5191], ["O", 0.9931, 0.3061, 0.9479], ["O", 0.8701, 0.0966, 0.9607], ["O", 0.3667, 0.9035, 0.9748], ["O", 0.5454, 0.727, 0.8068], ["O", 0.1329, 0.95, 0.7025], ["O", 0.2043, 0.7054, 0.865], ["Ta", 0.8311, 0.8913, 0.5175], ["La", 0.0722, 0.4464, 0.6172], ["Ta", 0.925, 0.571, 0.8247], ["La", 0.6635, 0.484, 0.8413], ["O", 0.4489, 0.9723, 0.5018], ["O", 0.1101, 0.2678, 0.6437], ["O", 0.3761, 0.8936, 0.8831], ["O", 0.1233, 0.0787, 0.4727], ["La", 0.4896, 0.2351, 0.5197], ["O", 0.9087, 0.5485, 0.6462], ["O", 0.4515, 0.4191, 0.4843], ["La", 0.7104, 0.7059, 0.7676], ["La", 0.2156, 0.2471, 0.9228], ["O", 0.8579, 0.2743, 0.5006], ["O", 0.4352, 0.2803, 0.7738], ["Ta", 0.5207, 0.313, 0.6144], ["O", 0.5702, 0.3849, 0.9536], ["O", 0.3175, 0.027, 0.7627], ["O", 0.1371, 0.1033, 0.969], ["O", 0.4367, 0.8041, 0.5946], ["La", 0.7512, 0.0323, 0.7145], ["O", 0.2585, 0.4653, 0.7714], ["O", 0.2142, 0.6086, 0.5823], ["O", 0.141, 0.6063, 0.4731], ["O", 0.3982, 0.1899, 0.9381], ["O", 0.1131, 0.8998, 0.8103], ["La", 0.3105, 0.8597, 0.7233], ["La", 0.4716, 0.2835, 0.8444], ["O", 0.7354, 0.6827, 0.6955], ["O", 0.7124, 0.9055, 0.5639], ["O", 0.9374, 0.0652, 0.7186], ["O", 0.7102, 0.9251, 0.6525], ["La", 0.9941, 0.8894, 0.7501], ["O", 0.9203, 0.8289, 0.5604], ["O", 0.4141, 0.6279, 0.525], ["La", 0.4315, 0.1215, 0.7089], ["O", 0.0615, 0.4817, 0.8115], ["O", 0.8664, 0.1905, 0.8804], ["O", 0.361, 0.37, 0.6356], ["O", 0.2457, 0.6957, 0.7549], ["O", 0.2583, 0.1045, 0.6542], ["O", 0.0981, 0.3558, 0.497], ["O", 0.6188, 0.2257, 0.58], ["La", 0.4947, 0.7401, 0.8698], ["O", 0.1686, 0.0941, 0.5801], ["O", 0.3935, 0.2039, 0.5887], ["O", 0.1287, 0.8993, 0.8924], ["La", 0.8066, 0.1779, 0.5631], ["Ta", 0.5482, 0.5203, 0.5242], ["La", 0.5568, 0.7798, 0.6632], ["La", 0.111, 0.1565, 0.7069], ["O", 0.3515, 0.4674, 0.9532], ["O", 0.662, 0.0689, 0.8501], ["O", 0.9151, 0.8196, 0.9526], ["O", 0.4361, 0.5011, 0.8412], ["O", 0.4217, 0.6852, 0.9422], ["O", 0.1992, 0.3471, 0.5772], ["O", 0.8644, 0.191, 0.8016], ["O", 0.6662, 0.2978, 0.8799], ["Ta", 0.8712, 0.6899, 0.668], ["La", 0.9805, 0.0291, 0.9083], ["O", 0.4666, 0.9394, 0.6885], ["O", 0.6156, 0.4387, 0.6239], ["O", 0.4166, 0.1116, 0.8574], ["O", 0.9517, 0.8513, 0.4811], ["O", 0.8762, 0.4418, 0.857], ["Ta", 0.3444, 0.4916, 0.6697], ["La", 0.7753, 0.2809, 0.9365], ["O", 0.3078, 0.2084, 0.502], ["O", 0.4913, 0.7261, 0.7217], ["O", 0.2727, 0.3031, 0.832], ["O", 0.5878, 0.6041, 0.9882], ["La", 0.2721, 0.4671, 0.5295], ["La", 0.2525, 0.7953, 0.9293], ["La", 0.0795, 0.7222, 0.5318], ["O", 0.8981, 0.4988, 0.4821], ["O", 0.5392, 0.2497, 0.6641], ["La", 0.2642, 0.0214, 0.8329], ["O", 0.5885, 0.5735, 0.9012], ["O", 0.9821, 0.6531, 0.8769], ["O", 0.1369, 0.409, 0.8929], ["O", 0.1973, 0.8392, 0.5769], ["La", 0.5186, 0.0246, 0.9074], ["O", 0.0131, 0.7079, 0.802], ["O", 0.4428, 0.4701, 0.7117], ["La", 0.6061, 0.3471, 0.7382], ["La", 0.5301, 0.8008, 0.5327], ["Ta", 0.2968, 0.7336, 0.6059], ["O", 0.8137, 0.4789, 0.9529], ["La", 0.4302, 0.5997, 0.7694], ["O", 0.2785, 0.2685, 0.7166], ["La", 0.7579, 0.5248, 0.5895], ["O", 0.9237, 0.8726, 0.8647], ["O", 0.9395, 0.8322, 0.6453], ["O", 0.6336, 0.1326, 0.9658], ["La", 0.9972, 0.4997, 0.9283], ["O", 0.2192, 0.8278, 0.4945], ["O", 0.8661, 0.5536, 0.7734], ["O", 0.601, 0.5975, 0.4701], ["O", 0.6175, 0.1542, 0.7333]]}, "definitions": "The barrier for holes is the channel's valence edge less the insulator's, and that for electrons is the insulator's conduction edge less the channel's. By our own rule, the glass's valence edge passes over one filled level for every 20 anions, which in oxides usually puts it 0.2 to 0.7 eV under the highest, and with nitrogen can put it further. Its conduction edge passes over up to as many empty levels that are spread over fewer than ten atoms.", "run_times": ["r²SCAN and HSE06 on the channel's crystal in our DFT code (8 atoms): 28 s on 16 vCPUs (AMD EPYC).", "melt, quench and vibrations of the glass with PET-MAD, 6 runs (95 atoms): 2,157 to 3,503 s each on 4 vCPUs (AMD EPYC).", "r²SCAN relaxation of the glass in our DFT code, 6 runs (95 atoms): 153 to 1,189 s each on 16 vCPUs (AMD EPYC, Intel Xeon).", "levels of the glass in our DFT code, once with HSE06 and twice with dielectric-dependent PBE0, 6 runs (95 atoms): 379 to 467 s each on 16 vCPUs (AMD EPYC, Intel Xeon).", "melt and quench of the insulator on the channel with PET-MAD, 10 runs (229 atoms): 446 to 1,951 s each on 16 vCPUs (AMD EPYC, Intel Xeon).", "r²SCAN relaxation of the stack in our DFT code, 10 runs (229 atoms): 305 to 992 s each on 16 vCPUs (AMD EPYC, Intel Xeon)."]}